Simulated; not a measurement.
{"formula": "Sc3Pd2AuIn3", "space_group": "P-62m", "property": "plasma frequency and Fermi velocity", "method": {"name": "r²SCAN", "program": "The DFT code and BoltzTraP2 26.3.1", "known_error": "In our tests on 28 metals, its plasma frequencies missed the measured ones by 13% in the median and were mostly too high, most of all in the magnets Fe and FeSn, at 1.7 and 2.6 times the measured."}, "notes": ["BoltzTraP2 interpolated the bands from 266 irreducible k-points. The sums over the Fermi surface are at 300 K, without spin–orbit coupling. The plasma frequency is Drude's, unscreened. All electrons are taken to have one mean free path λ, which isn't calculated. Correlations that make electrons heavier are left out."], "structure": {"cell": {"a": 7.725, "c": 3.429}, "sites": [["Sc", "3f", 0.3916, 0, 0], ["Pd", "2d", "1/3", "2/3", 0.5], ["Au", "1a", 0, 0, 0], ["In", "3g", 0.7148, 0, 0.5]], "relaxed_in": "r²SCAN", "starting_structure": "a calculated one from the Open Quantum Materials Database"}, "values": {"plasma_frequency_eV": 3.13, "rms_fermi_velocity_1e5_m_per_s": 4.03, "resistivity_times_mean_free_path_1e-16_ohm_m2": 23.8, "lowest_plasma_frequency_eV": 1.95, "highest_plasma_frequency_eV": 4.67, "resistivity_times_mean_free_path_along_best_axis_1e-16_ohm_m2": 11.9, "resistivity_times_mean_free_path_along_worst_axis_1e-16_ohm_m2": 47.7}, "ground_state": {"method": "r²SCAN", "program": "dft", "energy_above_hull_meV_per_atom": 33, "magnetic_order": "none"}, "notes_on_the_results": {"notes": ["The plasma frequency is 1.95 eV in the ab plane and 4.67 along c, with a root mean square of 3.13. On their own k-mesh, these sums have 0.45 states per eV and atom at the Fermi level.", "The resistivity times λ is 47.7 × 10⁻¹⁶ Ω m² in the ab plane and 11.9 along c, with a harmonic mean of 23.8."]}, "run_times": {"this_property": ["r²SCAN single point with band energies, 2 runs (9 atoms, 300 k-points): 25 s (bands at 56 k-points) and 36 s (bands at 120 k-points) on 4 vCPUs (AMD EPYC).", "r²SCAN single point with band energies, 3 runs (9 atoms, 300 k-points): from 17 s (bands at 266 k-points) to 26 s (bands at 320 k-points) on 16 vCPUs (AMD EPYC), summing to 62 s.", "BoltzTraP2, band interpolation and Boltzmann transport, 3 runs (9 atoms, 6 bands): from 6 s (56 irreducible k-points) to 6 s (266 irreducible k-points) on 4 vCPUs (AMD EPYC), summing to 18 s.", "Together these used 22 vCPU-minutes."]}}